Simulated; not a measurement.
{"material": "amorphous Si₀.₈Zr₀.₂O₂ on 4H-SiC", "family": "amorphous insulators on GaN and silicon carbide", "design": {"channel": "4H-SiC", "host": "Si", "guest": "Zr", "share": 0.2, "nitrogen": 0}, "what": "band alignment of amorphous Si₀.₈Zr₀.₂O₂ on 4H-SiC(0001)", "method": "The line-up is the mean of 10 stacks in r²SCAN, and the insulator's edges are the median of 6 vibrating cells in dielectric-dependent PBE0. All were quenched with the learned potential PET-MAD. The channel's edges are HSE06's, with spin–orbit coupling. The code is our DFT code, but for the channel's lattice and spin–orbit shift and the permittivity, which are VASP's. The interfaces are abrupt, with no interlayer. A stack has a gap if r²SCAN gives it over 0.3 eV at its one k-point. The others are averaged in, and the barriers are unsound if they are the majority. The optical permittivity is from r²SCAN in VASP.", "check_against_measurements": {"summary": "Barriers for holes were compared with 18 photoemission values from three groups, mostly of simple oxides on GaN. A change of insulator within one group's values was 0.63 eV off, against 1.03 eV for predicting no change, but among the metal oxides alone it was hardly better than predicting no change. Barriers for electrons failed the same check (1.6 eV off, no better than no change), and oxynitrides, the interface's own dipole and the other properties are unchecked.", "properties": {"barrier for holes": {"bar": "missed, with an error in a change of 0.63 eV, where 0.5 was allowed and predicting no change gives 1.03", "least_change_taken_as_resolved": "0.65 eV"}}, "failed": {"barrier for electrons": "an error in a change of 1.63 eV, against a bar of 0.50 and 1.60 for predicting no change"}}, "known_limit": "Against 12 measured cases on GaN and SiC, ten of this method's conduction edges were within about 0.8 eV, as often high as low. MgO's was about 3 eV too low, and that of an oxide of Al and Ti 1.5 eV too high. So a change in the barrier for electrons between insulators was no better than predicting none.", "caveats": ["By our own rule, a cell is partly crystallised if its cations' strongest Bragg peak is over half a perfect crystal's. Glassy ones have 0.15 to 0.4 of it, and some lie between.", "The hybrid's gaps of these glasses can miss those of real films by about 2 eV either way. Silica's is 9.9 eV against a measured 8.9 (Afanas'ev and Stesmans, 2000), and MgO's barriers on GaN are 2.3 eV for holes and 0.1 for electrons, against a measured 1.2 and 2.8 (Supardan and colleagues, 2019)."], "against_photoemission": "This very pair wasn't compared. In the check's SiO₂ on 4H-SiC, the insulator's conduction edge over the channel's valence edge is 0.13 eV above one group's measured value, and the barrier for holes is 0.88 eV above one group's measured value. This design may miss by another amount.", "percent_of_stacks_with_a_gap": 100.0, "channel_gap_ev": 3.137, "values": {"electron_barrier_ev": 2.703, "hole_barrier_ev": 3.14, "insulator_gap_ev": 8.981, "density_g_cm3": 2.627, "optical_permittivity": 2.398}, "standard_errors_of_sampling": {"electron_barrier_ev": 0.227, "hole_barrier_ev": 0.227, "insulator_gap_ev": 0.105, "density_g_cm3": 0.036, "optical_permittivity": 0.027}, "partly_crystallised_but_counted_with_the_rest": {"stacks": "0 of 10", "cells_of_the_glass": "0 of 6"}, "definitions": "The barrier for holes is the channel's valence edge less the insulator's, and that for electrons is the insulator's conduction edge less the channel's. By our own rule, the glass's valence edge passes over one filled level for every 20 anions, which in oxides usually puts it 0.2 to 0.7 eV under the highest, and with nitrogen can put it further. Its conduction edge passes over up to as many empty levels that are spread over fewer than ten atoms.", "run_times": ["r²SCAN and HSE06 on the channel's crystal in our DFT code (8 atoms): 8 s on 16 vCPUs (Intel Xeon).", "melt, quench and vibrations of the glass with PET-MAD, 6 runs (105 atoms): 2,096 to 2,919 s each on 4 vCPUs (AMD EPYC).", "r²SCAN relaxation of the glass in our DFT code, 6 runs (105 atoms): 147 to 298 s each on 16 vCPUs (AMD EPYC, Intel Xeon).", "levels of the glass in our DFT code, once with HSE06 and twice with dielectric-dependent PBE0, 6 runs (105 atoms): 172 to 448 s each on 16 vCPUs (AMD EPYC, Intel Xeon).", "melt and quench of the insulator on the channel with PET-MAD, 10 runs (285 atoms): 717 to 1,153 s each on 16 vCPUs (AMD EPYC, Intel Xeon).", "r²SCAN relaxation of the stack in our DFT code, 10 runs (381 atoms): 196 to 439 s each on 16 vCPUs (Intel Xeon)."]}